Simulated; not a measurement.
{"material": "amorphous In₆₃W₂₀Zn₁₇ oxide", "family": "amorphous oxide semiconductors", "design": {"base": "In", "second": "Zn", "second_percent": 17, "third": "W", "third_percent": 20, "fourth": null, "fourth_percent": 0}, "nominal_atomic_percent": {"In": 23.2, "O": 63.17, "W": 7.37, "Zn": 6.26}, "method": "One cell of this glass, which learned potentials quenched from the melt and DFT then relaxed. One cell's values scatter about the glass's. Springs kept the hot anions from pairing. So fast a quench leaves more disorder than a real glass has, and the composition may really crystallise or unmix. VASP then calculated the cells in r²SCAN+rVV10 at one k-point, without spin. A cell counts as relaxed if no force is over 0.15 eV/Å. A learned potential proposes how the ions follow a strain or a field, and directions in which it slides are pinned. That can leave one cell's modulus a fifth too high. The moduli are Voigt's averages, an upper bound. Neighbours are counted within 1.32 times the cation's usual distance to its three nearest anions, and their means are over the cations. The mean bond length averages each kind of bond's median. The formation energy is from the elements' crystals and molecules, whose runs had their own cutoff and k-meshes, with no correction. The electrons' responses are plain r²SCAN's. ε∞ is from our DFT code, by perturbation theory on a 3×3×3 mesh, with the cells as VASP had relaxed them. The ions' part of κ is VASP's, with Born charges from a finite field at one k-point. The spectrum is VASP's, of independent electrons on a 3×3×3 mesh, with the empty bands raised by HSE06's shift. Tauc's line is fitted where α is 30,000 to 200,000 per cm, and no gap is given where it ends well below the cells' lowest transitions. The index is at 633 nm, from our DFT code's ε∞, with that spectrum's dispersion.", "check_against_measurements": {"summary": "Against measurements on dense films and bulk glasses of oxides and oxynitrides, this method's mean error, and its root-mean-square error in a change, were: density 1% low and 5% (45 cases); Young's modulus 18% low and 21% (29 cases); index 1% high and 3% (34 cases); dielectric constant κ 3% low and 37% (76 cases); Tauc gap 13% low and 23% (31 cases, and 1 with no value). Over amorphous materials of all sorts, they were 1% high and 2% for 50 bond lengths, and 1% high and 13% for 53 coordination numbers. No formation energy or thermal conductivity was compared. Those cases had ε∞ from VASP's finite field at one k-point, so the index and κ with our DFT code's ε∞ haven't been compared with measurements.", "properties": {"density": {"bar": "met", "least_change_taken_as_resolved": "12%"}, "Young's modulus": {"bar": "missed, with an error in a change of 21% (23% among films), against a bar of 11% and 64% for predicting no change", "least_change_taken_as_resolved": "26%"}, "refractive index": {"bar": "missed, with an error in a change of 4.1% among films, against a bar of 3.5% and 19% for predicting no change", "least_change_taken_as_resolved": "7%"}, "dielectric constant κ": {"bar": "missed, with an error in a change of 37% (45% among films), against a bar of 15% and 90% for predicting no change", "least_change_taken_as_resolved": "57%"}, "mean bond length": {"bar": "missed, with an error in a change of 2.7% among films, against a bar of 2% and 22% for predicting no change", "least_change_taken_as_resolved": "4%"}, "mean coordination number": {"bar": "missed, with an error in a change of 13% (15% among films), against a bar of 10% and 69% for predicting no change", "least_change_taken_as_resolved": "17%"}}}, "atoms_in_the_cell": {"In": 24, "O": 64, "W": 7, "Zn": 7}, "density_g_per_cm3": 6.81, "youngs_modulus_gpa": 98.471, "mean_coordination": 5.421, "mean_bond_length_angstrom": 2.09, "formation_energy_ev_per_atom": -1.892, "static_dielectric_constant": 14.457, "refractive_index": 2.142, "tauc_gap_ev": 3.115, "bulk_modulus_gpa": 107.38, "shear_modulus_gpa": 36.547, "electronic_dielectric_constant": 4.355, "hse06_gap_between_levels_at_gamma_ev": 2.917, "failures": [], "structure_from_the_learned_potential": {"cubic_cell_side_angstrom": 11.063, "positions_angstrom": {"In": [[5.83, 8.118, 7.599], [0.196, 1.315, 9.206], [7.785, 2.889, 3.814], [10.691, 3.848, 6.848], [4.454, 2.423, 2.631], [2.344, 10.598, 3.15], [5.903, 3.045, 6.898], [8.452, 0.921, 6.803], [0.744, 10.312, 5.883], [1.517, 4.379, 9.549], [2.844, 1.657, 10.918], [7.952, 5.526, 5.981], [10.205, 4.92, 3.477], [7.914, 8.757, 1.905], [10.293, 2.841, 0.914], [0.742, 6.983, 6.321], [5.155, 10.883, 0.653], [2.589, 9.705, 8.582], [2.573, 1.83, 6.737], [5.474, 0.217, 8.383], [8.508, 3.14, 9.153], [4.704, 8.089, 2.854], [9.564, 10.932, 3.525], [8.976, 8.836, 6.041]], "O": [[8.09, 5.077, 3.927], [5.15, 0.966, 4.012], [0.752, 6.116, 2.685], [5.899, 6.844, 9.288], [9.285, 6.211, 10.281], [2.809, 6.617, 1.302], [3.84, 9.073, 1.095], [7.748, 2.736, 5.855], [11.008, 8.514, 4.839], [8.671, 10.101, 7.932], [1.251, 9.276, 1.82], [4.311, 6.832, 6.803], [3.969, 0.076, 9.929], [6.231, 3.562, 2.631], [9.904, 2.095, 7.734], [4.815, 6.168, 3.993], [7.438, 7.492, 6.46], [0.543, 7.563, 0.081], [1.573, 9.868, 10.467], [1.325, 0.211, 7.752], [0.884, 3.616, 2.489], [9.612, 4.802, 1.467], [6.445, 7.276, 2.094], [5.021, 1.997, 0.589], [6.731, 10.925, 6.015], [8.837, 4.728, 7.754], [2.714, 3.761, 0.451], [3.534, 5.103, 9.268], [6.219, 4.036, 8.87], [2.11, 2.434, 8.979], [0.769, 5.169, 0.292], [1.888, 8.708, 6.824], [9.432, 10.213, 1.653], [5.584, 4.949, 0.371], [10.182, 7.752, 7.366], [10.627, 3.3, 9.891], [6.102, 10.01, 2.29], [4.521, 1.609, 7.246], [8.406, 8.668, 10.708], [7.689, 0.822, 3.542], [10.296, 5.413, 5.477], [8.29, 2.781, 0.098], [9.778, 10.844, 5.648], [3.249, 0.838, 1.877], [9.785, 0.019, 10.052], [0.609, 5.377, 7.959], [9.535, 7.363, 1.941], [7.077, 0.094, 10.769], [7.995, 9.404, 4.085], [0.702, 1.31, 0.345], [2.875, 8.636, 3.839], [4.368, 9.655, 7.422], [2.624, 0.054, 5.275], [3.724, 3.838, 6.031], [0.509, 0.391, 3.664], [7.114, 1.646, 8.292], [2.305, 6.019, 5.266], [3.375, 4.222, 2.937], [3.014, 7.911, 9.794], [6.471, 9.559, 8.978], [9.757, 2.664, 3.175], [5.97, 4.912, 6.046], [0.964, 2.698, 5.746], [5.292, 9.193, 4.648]], "W": [[4.041, 5.578, 5.553], [6.346, 10.672, 4.265], [10.287, 6.358, 0.656], [2.137, 4.889, 1.792], [2.293, 8.343, 0.305], [5.238, 5.271, 9.73], [8.196, 10.131, 9.77]], "Zn": [[6.468, 5.538, 2.843], [11.058, 10.483, 0.653], [1.0, 7.944, 3.309], [9.793, 6.313, 8.463], [0.547, 2.282, 3.927], [3.507, 9.277, 5.676], [6.57, 3.121, 0.665]]}}, "structure_relaxed_by_dft": {"cubic_cell_side_angstrom": 11.044, "positions_angstrom": {"In": [[5.821, 8.092, 7.542], [0.206, 1.316, 9.187], [7.843, 2.895, 3.755], [10.665, 3.86, 6.858], [4.454, 2.403, 2.616], [2.392, 10.614, 3.161], [5.929, 3.023, 6.867], [8.461, 0.925, 6.791], [0.738, 10.331, 5.843], [1.504, 4.378, 9.561], [2.852, 1.644, 10.875], [7.925, 5.497, 5.962], [10.199, 5.155, 3.489], [7.915, 8.741, 1.936], [10.259, 2.804, 0.915], [0.754, 6.988, 6.36], [5.147, 10.849, 0.647], [2.567, 9.699, 8.565], [2.575, 1.847, 6.722], [5.474, 0.201, 8.336], [8.49, 3.154, 9.138], [4.724, 8.081, 2.855], [9.53, 0.036, 3.456], [8.982, 8.835, 6.011]], "O": [[8.104, 5.058, 3.896], [5.042, 0.905, 4.013], [0.767, 6.202, 2.644], [5.864, 6.879, 9.285], [9.231, 6.104, 10.279], [2.805, 6.589, 1.284], [3.858, 9.026, 1.06], [7.807, 2.747, 5.81], [10.979, 8.476, 4.852], [8.712, 10.104, 7.903], [1.291, 9.279, 1.793], [4.319, 6.756, 6.789], [3.974, 0.062, 9.892], [6.23, 3.533, 2.63], [9.891, 2.103, 7.736], [4.8, 6.155, 3.951], [7.441, 7.473, 6.416], [0.489, 7.538, 0.087], [1.553, 9.848, 10.443], [1.314, 0.227, 7.726], [0.822, 3.727, 2.66], [9.604, 4.745, 1.517], [6.456, 7.258, 2.074], [5.018, 1.989, 0.568], [6.689, 10.938, 6.047], [8.806, 4.735, 7.746], [2.651, 3.71, 0.501], [3.511, 5.117, 9.327], [6.192, 4.072, 8.815], [2.123, 2.448, 8.956], [0.742, 5.132, 0.343], [1.881, 8.718, 6.803], [9.435, 10.158, 1.665], [5.621, 4.95, 0.389], [10.166, 7.77, 7.386], [10.611, 3.307, 9.879], [6.055, 9.967, 2.31], [4.521, 1.623, 7.242], [8.476, 8.618, 10.653], [7.571, 0.836, 3.529], [10.267, 5.444, 5.506], [8.272, 2.757, 0.084], [9.753, 10.859, 5.587], [3.255, 0.824, 1.835], [9.772, 0.038, 10.044], [0.612, 5.386, 7.963], [9.474, 7.267, 2.004], [7.073, 0.033, 10.785], [7.968, 9.43, 4.089], [0.72, 1.319, 0.348], [2.895, 8.654, 3.826], [4.361, 9.617, 7.423], [2.648, 0.083, 5.29], [3.679, 3.808, 5.984], [0.55, 0.354, 3.697], [7.108, 1.656, 8.274], [2.281, 6.026, 5.236], [3.38, 4.199, 2.944], [2.944, 7.899, 9.767], [6.51, 9.534, 8.912], [9.734, 2.316, 3.021], [5.953, 4.848, 5.939], [0.938, 2.702, 5.755], [5.308, 9.124, 4.692]], "W": [[4.014, 5.542, 5.501], [6.309, 10.649, 4.294], [10.25, 6.324, 0.662], [2.108, 4.876, 1.833], [2.284, 8.314, 0.331], [5.232, 5.288, 9.733], [8.205, 10.097, 9.745]], "Zn": [[6.443, 5.506, 2.792], [11.038, 10.466, 0.63], [1.011, 8.002, 3.318], [9.74, 6.337, 8.471], [0.532, 2.27, 3.94], [3.51, 9.269, 5.67], [6.564, 3.11, 0.66]]}}, "run_times": ["r²SCAN response to a field in our DFT code, 4 runs (99 to 104 atoms): 30 to 36 s each on one H100."]}